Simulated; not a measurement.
{"formula": "La2Ni4Al3", "space_group": "Cmce", "property": "electric field gradients and quadrupole couplings", "method": {"name": "r²SCAN", "program": "our DFT code", "known_error": "In our tests on 74 crystals, 83 quadrupole couplings of various elements lay typically 10% from the measured ones, and within 25% four times in five, though small ones can be far off."}, "notes": ["The gradients are for atoms at rest. Vzz is the tensor's principal value of largest size. A coupling is the size of eQVzz/h, for the isotope's tabulated quadrupole moment Q (Stone, IAEA, INDC(NDS)-0833, 2021). A site's number counts its element's sites in the structure's order."], "caution": "Some of these results are doubtful; see the notes after them.", "structure": {"cell": {"a": 5.685, "b": 15.791, "c": 6.774}, "sites": [["La", "8f", 0, 0.1044, 0.424], ["Ni", "8e", 0.25, 0.4235, 0.25], ["Ni", "8f", 0, 0.1707, 0.0054], ["Al", "4a", 0, 0, 0], ["Al", "8e", 0.25, 0.2647, 0.25]], "relaxed_in": "r²SCAN", "starting_structure": "a guess, made by putting other elements into a known structure and scaling its cell"}, "values": {"sites": {"La": {"Vzz_1e21_V_per_m2": 10.2, "asymmetry": 0.11, "isotope": "139La", "quadrupole_coupling_size_MHz": 50.8, "highest_NQR_line_MHz": 10.9}, "Ni1": {"Vzz_1e21_V_per_m2": 9.43, "asymmetry": 0.29, "isotope": "61Ni", "quadrupole_coupling_size_MHz": 36.9, "highest_NQR_line_MHz": 18.7}, "Ni2": {"Vzz_1e21_V_per_m2": -1.24, "asymmetry": 0.89, "isotope": "61Ni", "quadrupole_coupling_size_MHz": 4.87, "highest_NQR_line_MHz": 2.74}, "Al1": {"Vzz_1e21_V_per_m2": 1.7, "asymmetry": 0.32, "Vzz_axis": "at 85° to its shortest bond (to Ni)", "isotope": "27Al", "quadrupole_coupling_size_MHz": 6.02, "highest_NQR_line_MHz": 1.77}, "Al2": {"Vzz_1e21_V_per_m2": 1.27, "asymmetry": 0.61, "Vzz_axis": "at 86° to its shortest bond (to Ni)", "isotope": "27Al", "quadrupole_coupling_size_MHz": 4.48, "highest_NQR_line_MHz": 1.27}}}, "ground_state": {"method": "r²SCAN", "program": "our DFT code", "energy_above_hull_meV_per_atom": 92, "magnetic_order": "none"}, "notes_on_the_results": {"notes": ["By Löwdin's projections, Al1's p orbital along the axis of Vzz holds 0.77 electrons, and the two across it 0.86 each on average; Al2's p orbital along the axis of Vzz holds 0.74 electrons, and the two across it 0.79 each on average. These counts move charge from anions to cations, so they compare only between sites with like neighbours, and to about 0.03 electron. In our tests an imbalance of under 0.2 electron followed the gradient poorly.", "The gradient at Ni1 and Ni2 is less sure than the known error says. In our repeats of gradients over 0.3 × 10²¹ V/m² that passed our other checks, our DFT code's and VASP's sizes differed by over a quarter at 17 of 48 sites of Ni and 12 of 44 of Ir, against 4% of all others.", "At La, Ni1 and Ni2, a coarser mesh of k-points may change the gradient by up to a quarter, or by 0.04 × 10²¹ V/m² where it is small.", "Where the asymmetry is near 1, Vzz's sign and axis say little."]}, "run_times": {"this_property": ["Our DFT code, r²SCAN single point with electric field gradients, 2 runs (18 atoms): 26 s (320 k-points) and 64 s (648 k-points) on 16 vCPUs (Intel Xeon).", "Our DFT code, r²SCAN single point (18 atoms, 320 k-points): 16 s on 16 vCPUs (AMD EPYC).", "Together these used 28 vCPU-minutes."]}}